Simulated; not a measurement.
{"formula": "Tl2Ag2ThTe4", "space_group": "C2/m", "property": "Bader charges", "method": {"name": "r²SCAN+rVV10, with Bader's analysis of the density", "program": "our DFT code", "known_error": "In our tests on over 100 crystals, our DFT code's and VASP's mean charges of an element differed by 0.01 e in the median, and by about 0.3 e at most, in perchlorates, where our DFT code's match a calculation with all the electrons."}, "notes": ["Sites are numbered by element in the order of the structure's list, and are given only where an element's atoms differ by 0.05 e or more.", "A Bader charge is not an oxidation state: in a salt it's usually smaller, and in an alloy it also counts how the atoms share the space.", "Our own script averages the atoms' charges, and gives any maximum of the density on a bond between two like atoms of a non-metal or metalloid to those atoms.", "The values leave out spin–orbit coupling.", "The remaining notes are on the crystal's structure and ground state.", "r²SCAN+rVV10 puts Cu's and Ag's filled d levels too high, so such a compound's gap is typically 0.6 to 1.1 eV too narrow, and can close."], "structure": {"cell": {"a": 16.079, "b": 4.492, "c": 8.415, "beta": 111.1}, "sites": [["Tl", "4i", 0.1339, 0, 0.5752], ["Ag", "4i", 0.3124, 0, 0.0028], ["Th", "2a", 0, 0, 0], ["Te", "4i", 0.2053, 0, 0.2181], ["Te", "4i", 0.4861, 0, 0.2494]], "relaxed_in": "r²SCAN+rVV10", "starting_structure": "a calculated one from the Alexandria database"}, "values": {"mean_charges_e": {"Tl": 0.51, "Ag": 0.08, "Th": 2.02, "Te": -0.8}, "charges_of_unlike_sites_e": {"Te1": -0.69, "Te2": -0.9}, "mean_basin_volumes_Å3": {"Tl": 31.5, "Ag": 21.2, "Th": 23.6, "Te": 38.6}}, "ground_state": {"method": "r²SCAN+rVV10", "program": "our DFT code", "energy_above_hull_meV_per_atom": 12, "magnetic_order": "none"}, "notes_on_the_results": {"notes": ["The remaining notes are on the crystal's structure and ground state.", "The crystal lies 12 meV per atom above another structure of this formula, one from our own calculations in space group C2/m too but with its atoms arranged differently."]}, "run_times": {"this_property": ["Our DFT code, r²SCAN+rVV10 single point with Bader charges (9 atoms, 144 k-points): 38 s on 4 vCPUs (Intel Xeon)."]}}